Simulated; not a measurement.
{"fragment": "AlH3", "formula": "AlH3", "face": "θ-CuAl₂(001)", "about": "Part of a network of reactions for the thermal atomic layer deposition of CuAl2 on itself. The slab was cut from the crystal at rev-vdW-DF2's lattice (a = 6.044, c = 4.870 Å), and is 7.1 Å thick, with its lowest 55% of atoms held and Al outermost. In rev-vdW-DF2 it had the lowest surface energy of 29 endings of 9 low-index faces that aren't polar, each in its smallest cell, at chemical potentials midway between those of the film's equilibria with its two neighbouring solids. In rev-vdW-DF2's tests of this slab with Cl, CO and an adatom, a finer k-mesh than the energies' moved an energy of adsorption by up to 0.07 eV (5.8%), a wider cell (where the site was the same) by 0.02 eV (1.8%), and more held layers by 0.10 eV (8.0%), where the percentages are of those energies' mean size. The film is taken to be this form of the crystal, though it may grow in another, or be amorphous.", "method": "Plane-wave PAW DFT. rev-vdW-DF2 made the structures and vibrations, from starts that learned potentials proposed, and r²SCAN+rVV10, optB88-vdW and RPBE are single points on those structures. optB88-vdW is close kin to rev-vdW-DF2, so their agreement shows little, and RPBE has no dispersion, so it binds large fragments too weakly. A star marks what is adsorbed. Each fragment is alone in its cell on a clean face, where a film that grows is crowded and rough. Energies are electronic, with no zero-point energy unless they say so. The slab is Al64Cu24, with its lowest 48 atoms held, in a cell of 1.46 nm² by 25 Å, with a dipole correction. Its k-mesh is 3×3 for structures and 3×3 for energies, which are extrapolated from a Gaussian smearing of 0.2 eV. Each energy had a search for lower electronic states. rev-vdW-DF2's also tested for a magnet, and the other methods have spin only where it found one. Free molecules and solids were relaxed in rev-vdW-DF2 too, in cells and meshes of their own, and each method has one cutoff for them and the slab. Atoms count as bonded within 1.22 times the sum of their covalent radii plus 0.1 Å, and hollows of different stacking aren't told apart. Wavenumbers are with the slab held still, so by the reduced mass the stretch of a bond to one of its atoms is too low, by up to about half where that atom is much the lighter.", "search": "The learned potential PET-MAD relaxed 32 starts, which were made by docking it at random sites. It then tried 16 changes to the lowest. Another learned potential relaxed 96 more starts. DFT relaxed 3 of the proposed structures.", "known_errors": ["Against 9 binding energies of H, O and small molecules on Ru, Rh and Ir, derived from measurements, the mean absolute error was 0.33 eV (29% of the mean size) in rev-vdW-DF2, 0.49 (43%) in r²SCAN+rVV10, 0.33 (29%) in optB88-vdW and 0.29 (25%) in RPBE. In rev-vdW-DF2, all of them were too strong. RPBE's error is mostly that of NH₃ and two alkanes, which it binds too weakly or not at all. In rev-vdW-DF2, 7 differences between them of over 0.2 eV (0.61 on average) were 25% off, and 100% had the right sign. So rev-vdW-DF2 missed our pass mark (0.2 eV and 25%, with differences under 50% off and 85% right in sign). Trends between faces are barely tested. No measured case had a halogen, a precursor or a large ligand, or was on Mo or a compound.", "In all 26 whole reactions that were checked against tabulated enthalpies (of metal halides, carbonyls and RuO₄), all four methods put the way from the gaseous precursor to the film too far uphill, by a mean 1.6 to 1.9 eV a molecule (47% to 57% of the mean size). Their spread doesn't show this error, and how it's shared among the steps is unknown.", "A random 75 early fragments were searched again, about three times as hard and from another seed. In rev-vdW-DF2 that found a state over 0.1 eV lower (3% of a mean formation energy) in 6 of them, by at most 0.8 eV. The larger ones among them had had about 50 to 65 starts on PET-MAD, where later ones have 112."], "first_starts_that_became_something_else_on_PET-MAD": {"AlH2* + H*": 3}, "adsorption_energy_eV": {"reaction": "AlH3(g) → AlH3*", "rev-vdW-DF2": -1.97, "r²SCAN+rVV10": -2.23, "optB88-vdW": -1.92, "RPBE": -1.58, "range": "0.65 eV, 34% of their mean size (0.31 eV without RPBE)", "signs": "agree"}, "formation_energy_eV": {"reaction": "Al(solid) + 1.5 H2(g) → AlH3*", "rev-vdW-DF2": -0.59, "r²SCAN+rVV10": -0.68, "optB88-vdW": -0.71, "RPBE": -0.28, "range": "0.43 eV, 76% of their mean size (0.12 eV without RPBE)", "signs": "agree"}, "desorption": {"about": "Whole, by detailed balance with an ideal gas, assuming that every collision sticks with no barrier, on 15 sites a nm². It may react sooner. The adsorbate's atoms vibrate harmonically on a rigid slab, with imaginary modes and those under 50 cm⁻¹ raised to that, which understates the entropy of what is loosely bound.", "°C": [200, 300, 400], "rev-vdW-DF2_zero_point_change_on_adsorbing_eV": 0.08, "free_energy_of_adsorption_at_10_Pa_eV": {"rev-vdW-DF2": [-0.7, -0.44, -0.19], "r²SCAN+rVV10": [-0.96, -0.7, -0.45], "optB88-vdW": [-0.65, -0.39, -0.13], "RPBE": [-0.31, -0.05, 0.21]}, "log10_rate_constant_per_s": {"rev-vdW-DF2": [-3.3, 0.2, 2.7], "r²SCAN+rVV10": [-6.0, -2.0, 0.8], "optB88-vdW": [-2.7, 0.7, 3.1], "RPBE": [0.9, 3.7, 5.6], "range": [6.9, 5.7, 4.8], "range_without_RPBE": [3.3, 2.7, 2.3]}}, "in_rev-vdW-DF2": {"bonded": "Al to 4 Al and 1 Cu; H to 1 Al (×3)", "bonds_to_the_slab_Å": {"Al1–Cu(s)": [2.54], "Al1–Al(s)": [2.61, 2.76, 2.79, 2.79], "H2–Al(s)": [1.79], "H3–Al(s)": [1.74], "H4–Al(s)": [1.73]}, "own_bonds_Å": {"Al1–H2": 1.76, "Al1–H3": 1.8, "Al1–H4": 1.83}, "bader_charge_e": -1.06, "bader_charges_e": {"Al1": 1.4, "H2": -0.81, "H3": -0.82, "H4": -0.83}, "work_function_eV": {"clean": 4.06, "with_it": 4.12}, "d_band_centre_of_the_bonded_atoms_when_clean_eV": -3.8, "largest_move_of_a_slab_atom_Å": 0.37, "wavenumbers_cm-1": "202 219 243 514 582 689 982 1041 1118 1169 1212 1276", "poses_and_their_eV_above_it_on_the_structures_mesh": [["Al to 4 Al and 1 Cu; H to 1 Al (×3)", 0.0], ["Al to 3 Al; H to 1 Al (×2)", 0.1], ["Al to 4 Al and 1 Cu; H to 1 Al (×2)", 0.11]], "structure_Å": "Al1 0.00 0.00 1.57; H2 -1.02 -1.41 1.82; H3 -1.52 0.95 1.72; H4 1.36 -1.20 1.77; Cu(s) -0.04 -0.13 -0.97; Al(s) 1.15 1.95 0.27; Al(s) 2.05 -1.22 0.17; Al(s) -2.20 0.92 0.12; Al(s) -1.10 -2.16 0.19"}, "run_times": ["a search for a fragment's poses with the learned potential PET-MAD (92 atoms): 147 s on 16 vCPUs (AMD EPYC).", "relaxations with a learned potential, and not DFT (92 atoms): 14 s on one shared H100.", "rev-vdW-DF2 relaxation of a slab, 4 runs (88 to 92 atoms): 45 to 110 s each on 16 vCPUs (AMD EPYC).", "rev-vdW-DF2 single point on a slab, with a search for lower electronic states, 4 runs (88 to 92 atoms): 29 to 302 s each on 16 vCPUs (AMD EPYC).", "r²SCAN+rVV10 single point on a slab, with a search for lower electronic states, 2 runs (88 to 92 atoms): 112 to 207 s each on 16 vCPUs (AMD EPYC).", "optB88-vdW single point on a slab, with a search for lower electronic states, 2 runs (88 to 92 atoms): 32 to 58 s each on 16 vCPUs (AMD EPYC).", "RPBE single point on a slab, with a search for lower electronic states, 2 runs (88 to 92 atoms): 32 to 34 s each on 16 vCPUs (AMD EPYC).", "rev-vdW-DF2 force constants of an adsorbate by finite differences in the DFT code (92 atoms): 489 s on 16 vCPUs (AMD EPYC)."]}